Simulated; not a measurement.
{"formula": "USi2", "space_group": "I4_1/amd", "property": "relaxed structure and ground state", "method": {"name": "r²SCAN", "program": "VASP 6.6.1", "in_general": "The crystal is relaxed with density functional theory in VASP, a plane-wave PAW code, using r²SCAN, a meta-GGA functional, with spin. DFT starts from a learned potential's guess (PET-MAD or PET-OMat) where that lies near the starting structure, and from the starting structure too where the guess goes far. A few collinear magnetic orders are tried wherever a moment survives, and the relaxation keeps the starting symmetry unless such an order lowers it. All this is at 0 K, for perfectly ordered crystals, without zero-point energy, spin–orbit coupling, a Hubbard U or long-range dispersion forces. VASP gives the energies, forces and stresses, and our own optimiser moves the atoms and the cell, with the stress corrected for the finite cutoff.", "caveats": ["The moments on uranium are the spins alone, without the orbital moment, which opposes the spin and is usually as large or larger. The real moments on uranium, and their order, may be quite different, and in many such metals they vanish.", "Spin–orbit coupling, which is left out, splits the 5f bands of uranium, and DFT can miss strong correlation in them, so the real states at the Fermi level may be quite different.", "In our tests, r²SCAN's volumes for metals with moments on uranium ran from 4% too small to 7% too large.", "Real samples usually lack some of their Si. This is the ideal structure, with none missing."]}, "notes": ["A partly filled 5f shell has several states in r²SCAN, and a calculation can end in one that is up to 0.1 eV per atom above the lowest, with another gap and another ranking of the magnetic orders. In our tests, r²SCAN's volumes for metals with moments on uranium ran from 4% too small to 7% too large.", "The moments on uranium are the spins alone, without the orbital moment, which opposes the spin and is usually as large or larger. The real moments on uranium, and their order, may be quite different, and in many such metals they vanish.", "Uranium has no stable isotope, so this crystal is radioactive."], "caution": "Some of these results are doubtful; see the notes after them.", "values": {"volume_Å3_per_atom": 18.53, "density_g_per_cm3": 8.79, "formation_energy_eV_per_atom": -0.417, "cohesive_energy_eV_per_atom": 5.38, "band_gap_eV": 0.0, "magnetic_order": "antiferromagnetic", "net_spin_moment_μB_per_formula_unit": 0.0, "largest_atomic_spin_moment_μB": 2.11}, "structure": {"origin_choice": 2, "cell": {"a": 3.969, "c": 14.112}, "sites": [["U", "4a", 0, 0.75, 0.125], ["Si", "8e", 0, 0.25, 0.2927]], "relaxed_in": "r²SCAN", "starting_structure": "a calculated one from the Materials Project", "before_relaxation": {"left_out_as_compressed": true, "compared_with": "the relaxed cell, which is over 3% larger"}}, "notes_on_the_results": {"notes": ["Relaxed USi₂: space group I4_1/amd, 6 atoms in the primitive cell, 18.53 Å³ per atom, 8.79 g/cm³", "Neighbours: U has 12 Si (8 at 3.04 and 4 at 3.09 Å). Si has 3 Si at 2.32 Å and 6 U (4 at 3.04 and 2 at 3.09 Å). The shortest U–U distance is 3.97 Å.", "Formation energy: −0.417 eV per atom, from α-U (space group Cmcm) and Si (space group Fd-3m).", "Cohesive energy: 5.38 eV per atom, from free atoms. The elements' own are U 5.54, Si 4.67. These all leave out spin–orbit coupling, which usually lowers a free atom's energy more than a bound one's, and so would probably lower the crystal's cohesive energy. U's measured enthalpy of sublimation is 5.5 eV (the OECD NEA's Chemical Thermodynamics). The method's error in an element's own can carry over to a compound's.", "Magnetism: antiferromagnetic, with no net moment. Spins are opposed in half of the U–U pairs at 3.97 Å and in 3/4 at 4.05 Å. The spins form (101) layers 1.0 to 2.9 Å apart, two up and two down. The moments within atomic spheres, whose radii are about 0.4 of each atom's shortest bond and so grow with it, are U ±2.11 μB.", "This is the lowest state found from seven collinear starts. On the structure to which parallel spins first relaxed, rougher runs with fewer k-points give the states these energies in meV per U, by the share of U–U pairs that are opposed: this order (half at 3.97 Å and 3/4 at 4.03 Å), −93; none at 3.97 Å and all at 4.03 Å, −36; half at 3.97 Å and 1/4 at 4.03 Å, −20; parallel, 0; all at 3.97 Å and half at 4.03 Å, +38. With each relaxed and with the full k-points, this state lies 11.0 meV per U below parallel spins. The list leaves out further states, from +122 up.", "This order strains the crystal by up to 0.4% and shifts atoms by up to 0.03 Å, which is averaged out in the structure above.", "The list's differences are far larger than the final runs', so its states probably have other fillings of the orbitals, and those differences aren't couplings of the spins.", "Band gap (r²SCAN): none, so it is a metal. The density of states at the Fermi level, averaged over about 0.1 eV, is 0.78 per eV per atom. Spin–orbit coupling, which is left out, splits the 5f bands of uranium, and DFT can miss strong correlation in them, so the real states at the Fermi level may be quite different."]}, "run_times": {"this_calculation": ["VASP, r²SCAN single point, 8 runs: from 68 s (6 atoms, 243 k-points, light settings) to 40 min (12 atoms, 128 k-points, spin-polarised, light settings) on 4 vCPUs (AMD EPYC), summing to 3.1 h.", "VASP, r²SCAN single point, 8 runs (12 atoms, spin-polarised): from 5.4 min (144 k-points, light settings) to 31 min (225 k-points) on 16 vCPUs, summing to 2.2 h.", "The learned potential PET-OMat, finite-difference Hessian to precondition DFT's relaxation, 8 runs: from 8 s (12 atoms) to 12 s (6 atoms) on 4 vCPUs, summing to 81 s.", "VASP, r²SCAN relaxation, 6 runs (spin-polarised): from 5.0 min (6 atoms, 243 k-points, 4 steps) to 90 min (6 atoms, 400 k-points, 3 steps) on 16 vCPUs, summing to 4.5 h.", "VASP, r²SCAN relaxation, 3 runs (12 atoms, 225 k-points, spin-polarised, 3 steps): 12 to 27 min each on 32 vCPUs (AMD EPYC), summing to 52 min.", "VASP, r²SCAN single point with band energies (12 atoms, 225 k-points, bands at 168 k-points, spin-polarised): 15 min on 16 vCPUs (Intel Xeon).", "Together these used 153 vCPU-hours."]}}